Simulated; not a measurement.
{"formula": "Mg2In2Bi", "space_group": "P4/mbm", "property": "Bader charges", "method": {"name": "r²SCAN+rVV10, with Bader's analysis of the density", "program": "our DFT code", "known_error": "In our tests on over 100 crystals, our DFT code's and VASP's mean charges of an element differed by 0.01 e in the median, and by about 0.3 e at most, in perchlorates, where our DFT code's match a calculation with all the electrons."}, "notes": ["A Bader charge is not an oxidation state: in a salt it's usually smaller, and in an alloy it also counts how the atoms share the space.", "Our own script averages the atoms' charges, and gives any maximum of the density on a bond between two like atoms of a non-metal or metalloid to those atoms.", "Electrons between the atoms, as in an electride, count as an atom's unless the density has a maximum there.", "The values leave out spin–orbit coupling."], "structure": {"cell": {"a": 8.751, "c": 3.244}, "sites": [["Mg", "4g", 0.1766, 0.6766, 0], ["In", "4h", 0.3768, 0.8768, 0.5], ["Bi", "2b", 0, 0, 0.5]], "relaxed_in": "r²SCAN+rVV10", "starting_structure": "a calculated one from the Alexandria database"}, "values": {"mean_charges_e": {"Mg": 1.44, "In": -1.19, "Bi": -0.49}, "mean_basin_volumes_Å3": {"Mg": 8.5, "In": 35.3, "Bi": 36.7}}, "ground_state": {"method": "r²SCAN+rVV10", "program": "our DFT code", "energy_above_hull_meV_per_atom": 144, "magnetic_order": "none"}, "run_times": {"this_property": ["Our DFT code, r²SCAN+rVV10 single point with Bader charges (10 atoms, 352 k-points): 30 s on 4 vCPUs (Intel Xeon)."]}}